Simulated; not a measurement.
{"formula": "Sr2CrN3", "space_group": "P-1", "property": "point defect", "of": {"defect": "Sr vacancy", "site": ["Sr", "2i", 0.3416, 0.557, 0.3032]}, "method": {"name": "r²SCAN supercell at one k-point, searched from several starting structures in PBEsol, corrected for its size, and set against HSE06's band edges", "program": "VASP 6.6.1, with our DFT code for the band edges and the permittivity, and pydefect 0.10.1 for the correction", "known_error": "This sort of defect wasn't checked systematically, but donors' levels deeper than 0.1 eV were 0.4 eV from measured ones on average, and anion vacancies' 0.6 eV; formation energies were 0.5 eV off for Schottky and Frenkel pairs, nearly all in halides, and a like calculation of neutral oxygen vacancies was 0.8 eV off."}, "notes": ["Two or more of the vacancy's holes can bond the anions around it in many ways, and the search began from few of those. In our tests on cations' vacancies a wider one lowered some states by over 1 eV, and changed the stable charges of 25 of 38, mostly by adding a positive one low in the gap. So at the charges that hold that many holes the energy may be too high, and a stable charge or a level may be missing or wrong.", "N₂ is taken as no richer than at 1000 K and 1 bar, and all else is at 0 K."], "caution": "Some of these results are doubtful; see the notes after them.", "values": {"host_band_gap_eV": 1.95, "stable_charges": [0, -1, -2], "further_charges_may_be_stable": true, "transition_levels": [{"charges": "0/-1", "above_valence_band_eV": null, "below_conduction_band_eV": null}, {"charges": "-1/-2", "above_valence_band_eV": null, "below_conduction_band_eV": null}], "formation_energy_with_fermi_level_at_valence_band_top_eV": {"0": null, "-1": null, "-2": 3.93}, "formation_energy_with_fermi_level_in_mid_gap_eV": null, "growth_for_these_energies": {"favours_the_defect": "most", "chemical_potentials_from_elements_at_0_K_eV": {"Sr": -1.39}, "in_equilibrium_with": ["N₂ gas at 1000 K and 1 bar", "solid CrN from the Materials Project"]}, "opposite_growth": {"chemical_potentials_from_elements_at_0_K_eV": {"Sr": -0.31}, "in_equilibrium_with": ["solid Sr₃CrN₃ from the Materials Project"], "adds_to_formation_energy_eV": 1.08}, "unpaired_electrons": {"-1": 1, "-2": 0}}, "structure": {"cell": {"a": 5.716, "b": 5.952, "c": 6.644, "alpha": 72.94, "beta": 67.99, "gamma": 64.38}, "sites": [["Sr", "2i", 0.0839, 0.1851, 0.1699], ["Sr", "2i", 0.3416, 0.557, 0.3032], ["Cr", "2i", 0.3617, 0.0575, 0.6819], ["N", "2i", 0.1327, 0.3542, 0.7372], ["N", "2i", 0.3089, 0.9163, 0.4923], ["N", "2i", 0.4003, 0.8377, 0.909]], "relaxed_in": "r²SCAN", "starting_structure": "a measured one from the Crystallography Open Database"}, "ground_state": {"method": "r²SCAN", "program": "our DFT code", "energy_above_hull_meV_per_atom": 0, "magnetic_order": "none"}, "notes_on_the_results": {"notes": ["Charges from +2 to −2 were calculated, in a supercell of 60 atoms whose images lie 9.5 Å apart. There, at one mean-value k-point, away from Γ, VASP relaxed 16 defect structures with PBEsol, and then, with r²SCAN, the best at each charge that the defect held. A relaxation stops, often at its first step in the second functional, once it is predicted to gain under 4 meV more in the first or 8 meV in the second, and that gain is counted. One that runs out of steps may have up to 50 meV left. The size correction (after Kumagai and Oba) uses a static permittivity of 14.7 to 16.5 by axis. Of two sites it is on the one that is lowest at a charge of 0, by 0.57 eV in PBEsol. Its other charges were started only there, and on another site its levels may differ.", "Aligned by the mean electrostatic potential, HSE06's valence-band top lies 0.69 eV below r²SCAN's, and its conduction-band bottom 0.34 eV above r²SCAN's, whose gap is 0.93 eV with the supercell's settings. Unless it is said below, a deep level stays put while those edges move, so its depth changes by that edge's shift.", "The level (0/−1) isn't given: a further hole may well be held like the one before it, but this method can't show how deeply. It isn't known whether the defect can turn positive. It isn't clear whether one of its orbitals shifts with a band edge from r²SCAN to HSE06, which leaves its level (−1/−2) unsettled.", "At a charge of −1, with one unpaired electron and 69% of the atoms' spin on four Cr, its 7 nearest N (at first 2.63 to 3.17 Å away) move by 0.1 to 0.4 Å outwards. At a charge of −2, its 7 nearest N (at first 2.63 to 3.17 Å away) move by 0.1 to 0.3 Å outwards.", "At a charge of −2 the defect can capture a hole from the valence-band top, which frees 1.01 eV. Its luminescence isn't settled, since its level (−1/−2) turns on whether one of its orbitals moves with a band edge, which is in doubt, so these numbers are only for information. The atoms then move, by 0.8 amu^½ Å in mass-weighted distance, and give 0.18 eV to phonons, so the emission peaks at 0.83 eV. Of that relaxation, 0.13 eV is the correction for the cell's size, mostly for the ions' polarisation beyond it. The motion and its forces are only those within the cell. They relax too little within the cell for the phonons' energy to be told from noise, but by a classical estimate the band is 0.22 eV wide at half its height at 300 K. As it came, that energy is 67 meV, for a Huang–Rhys factor of 2.6, which is only for information. The two states' parabolas cross 0.97 eV up, which is the classical barrier to capture without light. Any error in HSE06's gap passes into these energies.", "These further numbers aren't settled. By r²SCAN's own states, at +1, 0, −1 and −2, (0/−1) lies 2.16 eV inside the valence band.", "These numbers aren't settled, and are only for information. With the Fermi level at the valence-band top, the formation energy came out at 2.80 eV or less at a charge of 0 and 2.92 eV at −1. A bound isn't a run's energy, but that of the next charge with a weakly bound carrier added. Counted from the valence-band top, the runs put the level (−1/−2) at 1.00 eV. In mid-gap the formation energy came out at 1.94 eV.", "With the Fermi level at the valence-band top, the formation energy is 4.26 eV at a charge of +1. By these runs that charge is never stable, and in a larger cell the defect may not keep it.", "The remaining notes are on the crystal's structure and ground state.", "At its size, the gap in r²SCAN is typically 20 to 40% too narrow, by our tests, and can be under half the real one."]}, "run_times": {"this_property": ["Our DFT code, r²SCAN single point (12 atoms, 48 k-points): 9 s on 4 vCPUs (AMD EPYC).", "Our DFT code, HSE06 single point with band energies (12 atoms, 100 k-points, bands at 6 k-points): 2.6 min on 16 vCPUs (AMD EPYC).", "Our DFT code, r²SCAN single point with band energies (12 atoms, 100 k-points, bands at 4 k-points): 16 s on 4 vCPUs (AMD EPYC).", "Our DFT code, r²SCAN DFPT Γ-point phonons, permittivity and Born charges with their ground state (12 atoms, 120 k-points, further k-points of its own for the field's response): 59 s on 16 vCPUs (AMD EPYC).", "pydefect, finite-size charge corrections, 16 runs: 2 to 4 s each on 4 vCPUs, summing to 36 s.", "Its runs, timed or not, include those on the perfect crystal, and any on an element, but not those behind its hull of competing phases."]}}